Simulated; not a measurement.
{"material": "amorphous SiO₂/largely crystalline HfO₂ with an oxide layer of 75% U and 25% Al", "family": "dipole layers between amorphous silica and largely crystalline hafnia", "design": {"dopant": "U", "codopant": "Al", "share": 25}, "added_cations_1e14_per_cm2": {"Al": 1.81, "U": 5.44}, "method": "Learned potentials made this structure. NEP89 quenched the two films, and PET-MAD relaxed them, and then, with every mass set to 25 u, melted the middle of the stack at 5000 K, held it at 3200 K for 4.5 ps, cooled it to 1400 K in 9 ps and then to 100 K, and relaxed it. r²SCAN at 500 eV (PAW, Γ point, dipole correction) then relaxed it for up to 12 steps, towards 0.12 eV/Å. Atoms tagged 0 stayed where the potentials put them, and those tagged 2 moved as one body. The undoped stacks' and crystalline oxides' values were calculated beforehand in the DFT code, with the same PAW files. A threshold shift is the vacuum step of a blank, which is the same stack with a layer of HfO₂, less this stack's.", "check_against_measurements": "This method missed its check: for six elements, differences between mean shifts were 0.32 V off, where 0.25 was allowed and predicting no change gives 0.44. That supports a large change's direction, and not its size. The other quantities are unchecked. Measured with Al alone, in other stacks: +40 mV for each 10¹⁴/cm² (Suarez-Segovia et al., IEEE Electron Device Letters), and +0.12 V for 0.56 nm of its oxide (Zheng et al., IEEE Transactions on Electron Devices, 2022). No measured shift was compared for U.", "limits": "There is no silicon channel, gate metal or fixed charge, and the layer was put at the interface by hand. The potentials have no explicit long-range electrostatics. PET-MAD's energies favour large dipoles more than r²SCAN's do, so it probably exaggerates differences between layers. The slab's free faces can set its gap. The melt's height is fixed by an assumed volume for each oxide, which the added thickness mostly repeats.", "note": "This is one small glass. Its step scatters from glass to glass by 0.6 to 1.2 V, depending on the layer, so only the mean of many is a prediction. A state's shares are as the DFT code divides it among the atoms, and another division would give other shares.", "zero_of_the_shifts": "The blank only adds HfO₂ to HfO₂, which should shift nothing, yet its vacuum step lies 0.26 ± 0.05 V from that of the stack with no layer, for an unknown cause. So the zero of these shifts is unsure by about that much, and those from the blank were mostly more negative than the measured ones. This layer's mean shift is negative from the blank and positive from the stack with no layer, so the calculation doesn't show which way it moves a threshold.", "threshold_shift_of_all_cells_V": {"mean": -0.113, "standard_error": 0.063, "cells": 118, "mean_from_the_stack_with_no_layer": 0.161}, "r2SCAN": {"vacuum_step_hafnia_less_silica_eV": -1.159, "slab_gap_eV": 1.003, "highest_filled_state_shares": {"O": 0.95, "Si": 0.0, "Hf": 0.05, "U": 0.0, "Al": 0.0}, "lowest_empty_state_shares": {"O": 0.11, "Si": 0.01, "Hf": 0.0, "U": 0.89, "Al": 0.0}, "threshold_shift_V": -0.365, "largest_force_left_eV_per_angstrom": 0.095, "dopants": {"Al": {"effective_coordination_number": 3.99, "oxygen_bond_angstrom": 1.767, "share_of_its_oxygens_on_Si": 0.12, "share_of_its_oxygens_on_Hf": 0.88}, "U": {"effective_coordination_number": 4.0, "oxygen_bond_angstrom": 1.983, "share_of_its_oxygens_on_Si": 0.33, "share_of_its_oxygens_on_Hf": 0.48}}, "Si_O_Si_bridges": 40, "oxygens_on_one_Si": 16, "O_O_bonds": 0}, "structure_from_the_learned_potentials": {"cell_angstrom": [10.5, 10.5, 30.0], "elements": "O Si Si O O O Si O O O O Si O Si Si O Si Si O O O Si Si O O O O O O O O O Si O O O Si Si O O O Si O O O O Si O Si O Si O O O O Si O O Si Si O O Si Si O O Si O Si O O O Hf O O Hf O O Hf O O O Hf Hf Hf O O Hf O O Hf O O Hf O O O Hf O O O O O O Hf Hf O O O O O O O O O O O Hf Hf O O O O O O Hf Hf O O Hf O O Hf Hf Hf O O O O Hf O Hf Hf Hf U O O O O O O O O O U U O O O O O O U O O U Al Al O O O U O", "tags": "11011110011110101111101110110111100101000000001100000110011111001001000012212211222112212211122211111112211121121222122111212212221122222111122111111111111111111111111111111", "positions_angstrom": [[1.247, 2.228, 9.4], [1.641, 8.018, 9.414], [0.545, 3.571, 8.817], [8.181, 9.906, 16.187], [0.358, 4.51, 10.157], [7.905, 1.884, 17.282], [7.721, 2.824, 13.87], [4.433, 6.752, 5.23], [5.133, 9.379, 5.726], [8.568, 8.957, 10.358], [4.837, 5.487, 9.426], [1.04, 4.09, 11.618], [6.352, 10.274, 12.896], [8.955, 9.348, 6.866], [5.493, 9.387, 11.792], [5.259, 4.156, 5.286], [10.258, 4.604, 14.214], [9.284, 7.518, 10.696], [2.092, 0.766, 11.393], [5.152, 1.881, 10.157], [6.701, 5.802, 13.468], [8.358, 6.497, 8.12], [2.478, 9.751, 11.824], [7.649, 7.299, 16.784], [4.215, 6.82, 13.544], [4.256, 7.725, 7.667], [8.844, 6.432, 9.596], [3.765, 9.35, 15.082], [6.817, 6.023, 8.044], [5.263, 4.781, 11.696], [8.783, 6.684, 11.977], [5.98, 7.854, 11.956], [5.897, 0.646, 9.422], [9.848, 2.943, 7.842], [9.446, 10.3, 8.08], [3.999, 9.616, 12.309], [4.066, 5.213, 5.664], [0.8, 1.492, 10.785], [5.896, 3.523, 7.696], [5.955, 1.586, 5.771], [10.474, 4.151, 5.553], [6.244, 3.152, 6.15], [1.408, 8.662, 7.903], [2.59, 8.597, 5.663], [10.284, 9.016, 5.941], [8.441, 7.936, 7.44], [5.793, 7.103, 13.397], [10.036, 0.54, 10.524], [6.064, 0.06, 6.384], [7.864, 3.404, 5.964], [1.165, 8.214, 6.37], [2.559, 4.74, 5.216], [1.379, 4.453, 7.719], [7.533, 0.793, 9.514], [6.162, 3.558, 17.597], [1.242, 4.994, 6.168], [0.971, 6.608, 6.199], [2.494, 6.647, 9.237], [6.627, 2.502, 16.473], [8.876, 10.392, 9.613], [5.62, 9.779, 10.259], [7.11, 4.353, 10.0], [9.262, 3.897, 6.628], [3.867, 6.323, 8.457], [2.464, 8.991, 10.388], [5.434, 0.229, 7.884], [4.122, 8.143, 6.069], [0.351, 7.727, 10.35], [6.134, 4.733, 8.757], [9.126, 5.378, 7.27], [7.634, 10.082, 6.227], [3.843, 5.244, 7.263], [1.806, 9.047, 19.336], [5.623, 7.782, 22.967], [5.622, 0.005, 22.774], [9.537, 0.512, 17.493], [9.122, 7.781, 22.966], [7.374, 5.295, 24.728], [9.152, 5.489, 20.522], [3.729, 9.61, 19.668], [9.125, 0.005, 22.774], [0.372, 2.854, 24.778], [9.122, 4.002, 24.355], [7.218, 2.381, 19.366], [9.537, 10.463, 20.569], [3.872, 5.296, 24.729], [9.12, 2.531, 22.966], [3.308, 6.193, 15.118], [3.872, 8.104, 24.781], [7.372, 2.854, 24.784], [5.761, 5.331, 20.648], [0.541, 0.17, 18.868], [9.949, 5.803, 15.238], [9.124, 9.251, 24.357], [0.373, 8.104, 24.78], [0.373, 0.046, 24.731], [5.748, 6.077, 18.776], [0.878, 2.36, 19.501], [2.637, 3.934, 11.532], [4.762, 6.101, 16.312], [1.781, 7.37, 15.688], [7.386, 6.478, 21.146], [0.153, 4.251, 19.846], [0.371, 5.296, 24.729], [2.123, 4.001, 24.355], [7.53, 5.013, 11.868], [5.654, 9.316, 17.344], [6.4, 8.72, 19.962], [7.372, 0.044, 24.731], [0.368, 9.047, 20.731], [3.508, 4.008, 17.528], [9.124, 5.255, 22.771], [2.516, 9.52, 17.402], [2.123, 0.004, 22.774], [5.623, 5.256, 22.772], [5.623, 2.531, 22.968], [0.383, 1.389, 21.174], [5.623, 4.002, 24.356], [7.372, 6.667, 23.255], [10.369, 8.477, 17.294], [0.353, 6.403, 21.226], [7.233, 1.037, 20.972], [2.123, 2.53, 22.966], [1.724, 7.009, 19.002], [3.873, 2.855, 24.781], [3.872, 1.415, 23.257], [4.148, 0.242, 17.568], [7.373, 8.103, 24.782], [2.122, 5.255, 22.772], [2.123, 9.251, 24.356], [9.211, 1.76, 19.32], [3.875, 6.156, 21.032], [0.372, 6.666, 23.254], [5.623, 9.252, 24.357], [0.371, 1.416, 23.256], [2.122, 7.782, 22.964], [3.872, 0.045, 24.732], [2.906, 1.237, 15.984], [6.888, 3.016, 12.503], [1.98, 5.496, 20.534], [1.032, 4.978, 17.175], [7.372, 1.416, 23.257], [3.872, 6.667, 23.254], [5.346, 10.425, 20.661], [7.079, 8.016, 18.317], [7.696, 4.086, 20.226], [6.918, 3.392, 15.16], [0.489, 2.289, 17.438], [0.353, 2.621, 11.864], [2.49, 3.56, 20.232], [8.066, 1.311, 14.284], [5.635, 1.249, 16.118], [4.026, 1.346, 21.188], [1.595, 9.39, 13.137], [6.812, 10.11, 14.88], [0.193, 6.669, 17.168], [9.086, 6.555, 18.826], [0.611, 5.042, 12.874], [8.539, 9.788, 18.824], [4.154, 1.754, 13.064], [2.876, 1.644, 18.63], [0.467, 3.342, 14.96], [1.979, 9.691, 15.282], [6.316, 8.185, 14.531], [2.974, 4.249, 14.89], [2.062, 3.117, 16.35], [5.045, 4.954, 17.574], [3.867, 2.491, 19.85], [0.317, 0.007, 15.733], [8.862, 3.984, 13.484], [5.278, 3.507, 20.034], [4.589, 3.098, 11.962], [5.481, 1.116, 18.988]]}, "structure_after_r2SCAN": {"cell_angstrom": [10.5, 10.5, 30.0], "elements": "O Si Si O O O Si O O O O Si O Si Si O Si Si O O O Si Si O O O O O O O O O Si O O O Si Si O O O Si O O O O Si O Si O Si O O O O Si O O Si Si O O Si Si O O Si O Si O O O Hf O O Hf O O Hf O O O Hf Hf Hf O O Hf O O Hf O O Hf O O O Hf O O O O O O Hf Hf O O O O O O O O O O O Hf Hf O O O O O O Hf Hf O O Hf O O Hf Hf Hf O O O O Hf O Hf Hf Hf U O O O O O O O O O U U O O O O O O U O O U Al Al O O O U O", "tags": "11011110011110101111101110110111100101000000001100000110011111001001000012212211222112212211122211111112211121121222122111212212221122222111122111111111111111111111111111111", "positions_angstrom": [[1.28, 2.247, 9.403], [1.654, 8.0, 9.389], [0.545, 3.571, 8.817], [8.357, 9.844, 16.048], [0.336, 4.507, 10.158], [7.936, 1.82, 17.193], [7.776, 2.839, 13.841], [4.433, 6.752, 5.23], [5.133, 9.379, 5.726], [8.583, 9.006, 10.362], [4.829, 5.472, 9.43], [1.106, 4.125, 11.584], [6.327, 10.291, 13.009], [8.955, 9.348, 6.866], [5.532, 9.426, 11.835], [5.259, 4.156, 5.286], [10.32, 4.638, 14.153], [9.29, 7.563, 10.687], [2.068, 0.698, 11.352], [5.165, 1.934, 10.061], [6.837, 5.832, 13.471], [8.358, 6.497, 8.12], [2.514, 9.711, 11.781], [7.824, 7.276, 16.734], [4.324, 6.836, 13.564], [4.256, 7.725, 7.667], [8.779, 6.456, 9.628], [3.896, 9.407, 14.997], [6.817, 6.023, 8.044], [5.366, 4.933, 11.73], [8.852, 6.738, 11.993], [6.054, 7.898, 11.974], [5.917, 0.668, 9.396], [9.848, 2.943, 7.842], [9.446, 10.3, 8.08], [4.021, 9.618, 12.296], [4.066, 5.213, 5.664], [0.82, 1.507, 10.78], [5.896, 3.523, 7.696], [5.955, 1.586, 5.771], [10.474, 4.151, 5.553], [6.244, 3.152, 6.15], [1.408, 8.662, 7.903], [2.59, 8.597, 5.663], [10.284, 9.016, 5.941], [8.441, 7.936, 7.44], [5.907, 7.115, 13.4], [10.004, 0.63, 10.524], [6.064, 0.06, 6.384], [7.864, 3.404, 5.964], [1.165, 8.214, 6.37], [2.559, 4.74, 5.216], [1.379, 4.453, 7.719], [7.543, 0.841, 9.48], [6.248, 3.572, 17.557], [1.242, 4.994, 6.168], [0.971, 6.608, 6.199], [2.477, 6.614, 9.212], [6.704, 2.547, 16.405], [8.878, 10.435, 9.604], [5.676, 9.85, 10.314], [7.095, 4.322, 10.002], [9.262, 3.897, 6.628], [3.867, 6.323, 8.457], [2.523, 8.922, 10.373], [5.434, 0.229, 7.884], [4.122, 8.143, 6.069], [0.344, 7.745, 10.294], [6.134, 4.733, 8.757], [9.126, 5.378, 7.27], [7.634, 10.082, 6.227], [3.843, 5.244, 7.263], [1.844, 9.008, 19.193], [5.708, 7.744, 22.88], [5.707, -0.033, 22.687], [9.617, 0.48, 17.392], [9.208, 7.743, 22.879], [7.46, 5.257, 24.642], [9.236, 5.451, 20.471], [3.781, 9.596, 19.546], [9.21, -0.034, 22.688], [0.457, 2.816, 24.692], [9.208, 3.964, 24.269], [7.289, 2.347, 19.3], [9.61, 10.441, 20.5], [3.957, 5.258, 24.642], [9.206, 2.492, 22.879], [3.421, 6.141, 15.098], [3.957, 8.066, 24.694], [7.458, 2.816, 24.697], [5.859, 5.297, 20.583], [0.637, 0.184, 18.76], [10.029, 5.83, 15.197], [9.209, 9.213, 24.27], [0.459, 8.065, 24.693], [0.459, 0.008, 24.644], [5.88, 6.084, 18.707], [0.93, 2.343, 19.429], [2.703, 4.048, 11.469], [4.911, 6.116, 16.243], [1.908, 7.331, 15.709], [7.476, 6.469, 21.043], [0.204, 4.213, 19.75], [0.457, 5.258, 24.642], [2.209, 3.963, 24.268], [7.615, 5.063, 11.835], [5.864, 9.424, 17.035], [6.447, 8.691, 19.81], [7.458, 0.006, 24.644], [0.426, 9.01, 20.595], [3.562, 4.122, 17.466], [9.21, 5.217, 22.684], [2.641, 9.521, 17.285], [2.209, -0.034, 22.687], [5.709, 5.218, 22.686], [5.709, 2.492, 22.881], [0.453, 1.357, 21.082], [5.709, 3.964, 24.269], [7.458, 6.628, 23.168], [10.597, 8.476, 17.36], [0.445, 6.366, 21.129], [7.318, 0.978, 20.875], [2.209, 2.492, 22.879], [1.805, 6.947, 18.879], [3.958, 2.816, 24.695], [3.958, 1.377, 23.17], [4.232, 0.285, 17.477], [7.459, 8.065, 24.696], [2.207, 5.217, 22.686], [2.208, 9.213, 24.27], [9.28, 1.72, 19.213], [3.96, 6.117, 20.926], [0.457, 6.628, 23.168], [5.709, 9.214, 24.27], [0.457, 1.377, 23.169], [2.208, 7.744, 22.877], [3.958, 0.007, 24.645], [2.966, 1.211, 15.875], [6.93, 3.068, 12.488], [2.074, 5.443, 20.478], [1.097, 4.93, 17.104], [7.457, 1.378, 23.17], [3.958, 6.628, 23.168], [5.404, 10.389, 20.58], [7.226, 7.973, 18.252], [7.767, 4.046, 20.183], [7.021, 3.477, 15.132], [0.586, 2.292, 17.337], [0.474, 2.644, 11.888], [2.54, 3.502, 20.186], [8.042, 1.325, 14.318], [5.618, 1.372, 16.04], [4.1, 1.31, 21.082], [1.652, 9.319, 13.115], [6.766, 10.109, 15.009], [0.296, 6.644, 17.13], [9.183, 6.543, 18.757], [0.68, 5.086, 12.836], [8.633, 9.719, 18.723], [4.156, 1.854, 12.819], [3.009, 1.698, 18.473], [0.565, 3.403, 14.914], [2.078, 9.676, 15.208], [6.462, 8.181, 14.533], [3.121, 4.173, 14.844], [2.148, 3.103, 16.286], [5.145, 4.974, 17.52], [3.935, 2.485, 19.789], [0.417, -0.008, 15.682], [8.946, 3.975, 13.443], [5.345, 3.485, 19.944], [4.686, 3.215, 11.79], [5.586, 1.059, 18.903]]}, "run_times": ["melt and quench of 2 cells with the learned potential PET-MAD, 64 runs (173 atoms): 2,999 to 6,741 s each on 4 vCPUs (AMD EPYC, Intel Xeon).", "r²SCAN relaxation, 126 runs (173 atoms): 633 to 6,068 s each on 16 vCPUs (AMD EPYC, Intel Xeon).", "HSE06 single point, 4 runs (173 atoms): 687 to 966 s each on 16 vCPUs (AMD EPYC, Intel Xeon)."]}